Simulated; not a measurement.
{"formula": "CeSe2Br2", "space_group": "C2/m", "property": "lattice thermal conductivity", "of": {"temperature_K": 300}, "method": {"name": "the phonons' Boltzmann equation with three-phonon, four-phonon and isotope scattering, and wave-like tunnelling between branches, on forces from r²SCAN+rVV10", "program": "The DFT code, phono3py 4.13 and FourPhonon 1.3, with our own scripts for the force constants", "known_error": "In our test of r²SCAN+rVV10 near 300 K on 14 crystals of layers or chains, and none of molecules, it was typically a factor of 1.4 from the measured value, and mostly too high."}, "notes": ["The crystal is taken as perfectly ordered, and any mixing of its elements on one kind of site, as in a solid solution, would usually lower the conductivity, and greatly if their masses differ widely.", "The conductivity is a mean over directions, for the perfect lattice as it is at 0 K, whether or not that survives to this temperature.", "The force constants were fitted to the forces in 142 randomly displaced supercells, with Born charges found by perturbation theory with r²SCAN.", "Across weak bonds the value is the least sure: in three layered crystals, other random supercells moved it by 11 to 24%, and the ratio of the best direction to the worst by up to 37%.", "The strongest bonds set the cubic forces' share, which says little of a loosely held atom.", "The carriers' medians are weighted by the heat that each mode carries, and that of the free path needn't be the product of the other two. These medians follow whichever modes still carry the heat, so more scattering can raise them.", "The carriers' speed along a direction is only its part that way, and the figures that name no direction are of the mean.", "Branches are counted from the lowest at each wavevector.", "The phonons' mesh has 990 wavevectors, and a listed mode's share of the heat is that of all its equivalent wavevectors together. The modes nearest Γ also stand for the longer waves that the mesh misses, so their shares, and those of the lowest frequencies, depend on the mesh. The four-phonon rates are sampled at random, so the lifetime and share of a mode that is scattered mostly that way can be far off.", "Tunnelling between branches is in the conductivity, and is left out of the shares of the heat and of the medians.", "An element's sites are numbered in the order in which the structure lists them.", "Wavevectors q are in the reciprocal axes of the conventional cell.", "The remaining notes are on the crystal's structure and ground state.", "r²SCAN leaves the 4f electron of trivalent Ce at the Fermi level, which can make an insulator a metal. A partly filled 4f shell has several states in r²SCAN, and a calculation can end in one that is up to 0.1 eV per atom above the lowest."], "caution": "The crystal's structure or ground state is in some doubt; see the notes after the results.", "structure": {"cell": {"a": 7.098, "b": 13.341, "c": 7.102, "beta": 112.45}, "sites": [["Ce", "4g", 0, 0.148, 0], ["Se", "4i", 0.1406, 0, 0.333], ["Se", "4i", 0.3317, 0, 0.1321], ["Br", "8j", 0.2716, 0.2973, 0.253]], "relaxed_in": "r²SCAN+rVV10", "starting_structure": "a calculated one from the Alexandria database"}, "values": {"conductivity_W_per_m_K": 0.79, "conductivity_by_axis_W_per_m_K": {"a": 0.8, "b": 1.1, "c": 0.53}, "principal_conductivities_W_per_m_K": [0.4, 0.81, 1.1], "isotopically_pure_conductivity_W_per_m_K": 0.79, "conductivity_in_100_nm_grains_W_per_m_K": 0.63, "conductivity_by_axis_within_one_100_nm_grain_W_per_m_K": {"a": 0.64, "b": 0.94, "c": 0.41}, "frequency_below_which_heat_is_carried_in_100_nm_grains_cm-1": {"50%": 26, "90%": 124}, "percent_of_heat_by_the_lowest_three_branches_in_100_nm_grains": 66, "lattice_thermal_diffusivity_mm2_per_s": 0.61, "isochoric_heat_capacity_MJ_per_m3_K": 1.29, "heat_carriers": {"median_free_path_nm": 15, "median_speed_km_per_s": 1.3, "median_lifetime_ps": 11, "percent_of_heat_capacity_that_carries_half_the_heat": 1.2}, "heat_carriers_along_the_best_direction": {"median_speed_km_per_s": 1.1, "median_lifetime_ps": 8.7, "percent_of_heat_capacity_that_carries_half_the_heat": 1.0}, "heat_carriers_along_the_worst_direction": {"median_speed_km_per_s": 0.87, "median_lifetime_ps": 19, "percent_of_heat_capacity_that_carries_half_the_heat": 0.32}, "frequency_below_which_heat_is_carried_cm-1": {"50%": 22, "90%": 85}, "percent_of_heat_by_frequency_cm-1": {"0 to 20": 44, "20 to 40": 32, "40 to 60": 10, "60 to 80": 4, "80 to 100": 2, "100 to 120": 0, "120 to 140": 1, "140 to 160": 3, "over 160": 3}, "percent_of_heat_by_branch": {"1": 21, "2": 29, "3": 23, "4": 5, "5": 4, "6": 2, "7 to 30": 16}, "modes_that_carry_the_most_heat": [{"branch": 3, "at": "q = (0, 1/5, 0)", "equivalent_wavevectors": 2, "frequency_cm-1": 15, "speed_km_per_s": 2.9, "lifetime_ps": 52, "percent_of_heat": 3.3}, {"branch": 3, "at": "q = (1/11, 1/5, −1/9)", "equivalent_wavevectors": 4, "frequency_cm-1": 20, "speed_km_per_s": 2.7, "lifetime_ps": 22, "percent_of_heat": 2.0}, {"branch": 3, "at": "q = (0, 1/5, 1/9)", "equivalent_wavevectors": 4, "frequency_cm-1": 18, "speed_km_per_s": 2.4, "lifetime_ps": 26, "percent_of_heat": 1.9}, {"branch": 2, "at": "q = (1/11, 0, 0)", "equivalent_wavevectors": 2, "frequency_cm-1": 8, "speed_km_per_s": 1.7, "lifetime_ps": 110, "percent_of_heat": 1.9}, {"branch": 3, "at": "q = (1/11, 0, 0)", "equivalent_wavevectors": 2, "frequency_cm-1": 11, "speed_km_per_s": 2.5, "lifetime_ps": 40, "percent_of_heat": 1.6}, {"branch": 3, "at": "q = (1/11, 1/5, 0)", "equivalent_wavevectors": 4, "frequency_cm-1": 19, "speed_km_per_s": 2.8, "lifetime_ps": 16, "percent_of_heat": 1.5}, {"branch": 3, "at": "q = (1/11, 0, −1/9)", "equivalent_wavevectors": 2, "frequency_cm-1": 13, "speed_km_per_s": 2.3, "lifetime_ps": 39, "percent_of_heat": 1.5}, {"branch": 3, "at": "q = (0, 0, 1/9)", "equivalent_wavevectors": 2, "frequency_cm-1": 12, "speed_km_per_s": 2.1, "lifetime_ps": 44, "percent_of_heat": 1.5}], "heat_capacity_weighted_anharmonic_linewidth_percent_of_frequency": 3.6, "cubic_forces_at_classical_thermal_displacements_percent_of_harmonic": 21, "four_phonon_percent_of_heat_carrying_phonons_scattering": 21, "tunnelling_percent_of_conductivity": 13}, "ground_state": {"method": "r²SCAN+rVV10", "program": "dft", "energy_above_hull_meV_per_atom": 66, "magnetic_order": "none"}, "notes_on_the_results": {"notes": ["The direction of the lowest principal value lies 11° from the normal to a and b.", "The conductivity would be 32% higher without four-phonon scattering, and 1% lower in the relaxation-time approximation.", "Our own correction for the longest sound waves, which phono3py's mesh samples poorly, gives 10% of the conductivity.", "The grains' walls are taken to scatter every phonon. The conductivity in grains includes 0.10 W/(m K) of tunnelling, which was calculated again with the walls' scattering added to the modes' widths. The values by axis within one grain include tunnelling.", "Tunnelling isn't calculated again for the mean values without four-phonon scattering and with one isotope of each element, but is held at 0.10 W/(m K).", "By the fitted force constants, the lowest optical mode at Γ is 34 cm⁻¹, with 85% of its kinetic energy on Se (44% on Se2 and 42% on Se1) and 15% on Br; and the lowest mode of the waves that double the cell, at q = (0, 0, 1/2), is 16 cm⁻¹, moving the atoms mostly along a, with 41% of its kinetic energy on Se (22% on Se1 and 19% on Se2), 31% on Ce and 28% on Br. Under 40 cm⁻¹ the fit can be off by tens of cm⁻¹, and can hide a weak instability. A mode can be low because its atoms are heavy, so these shares needn't show which atom is held most loosely.", "A separate calculation of its harmonic spectrum, by frozen waves, found no imaginary mode at its own wavevectors.", "The remaining notes are on the crystal's structure and ground state.", "The crystal's relaxation moved far from the starting structure.", "At its size, the gap in r²SCAN+rVV10 is typically 20 to 40% too narrow, by our tests, and can be under half the real one.", "Its Ce comes out tetravalent, with no moment, which is doubtful in a compound without N, O, F or Cl: in our tests Ce was trivalent in all 30 such compounds that had a gap and a measured structure, though most of their formulas ask for that. So the real crystal, if it exists, may have moments on Ce, and then a narrower gap or none, whatever the method's usual error."]}, "run_times": {"this_property": ["Drawing of randomly displaced supercells: 1 s on 4 vCPUs (AMD EPYC).", "r²SCAN+rVV10 single point, 146 runs: from 5 s (30 atoms, 2×2×2 k-mesh) to 77 s (50 atoms, 9 k-points) on 16 vCPUs, summing to 35 min.", "r²SCAN DFPT permittivity and Born charges with their ground state (10 atoms, 135 k-points, 240-point k-mesh for the field's response in a reduced basis, 768-point k-mesh for the sum of the electric susceptibility): 12 min on 16 vCPUs (Intel Xeon).", "phono3py and FourPhonon, phonon Boltzmann transport with three-phonon scattering and randomly sampled four-phonon processes, after a fit of force constants to given forces (10 atoms, 990 three-phonon q-points): 3.7 min on 16 vCPUs (AMD EPYC).", "Together these used 13 vCPU-hours."]}}